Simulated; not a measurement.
{"formula": "Y6AsTe2Se3", "space_group": "C2/m", "property": "Bader charges", "method": {"name": "r²SCAN+rVV10, with Bader's analysis of the density", "program": "our DFT code", "known_error": "In our tests on over 100 crystals, our DFT code's and VASP's mean charges of an element differed by 0.01 e in the median, and by about 0.3 e at most, in perchlorates, where our DFT code's match a calculation with all the electrons."}, "notes": ["Sites are numbered by element in the order of the structure's list, and are given only where an element's atoms differ by 0.05 e or more.", "A Bader charge is not an oxidation state: in a salt it's usually smaller, and in an alloy it also counts how the atoms share the space.", "Our own script averages the atoms' charges, and gives any maximum of the density on a bond between two like atoms of a non-metal or metalloid to those atoms.", "Electrons between the atoms, as in an electride, count as an atom's unless the density has a maximum there.", "The values leave out spin–orbit coupling."], "structure": {"cell": {"a": 7.243, "b": 12.566, "c": 7.166, "beta": 109.62}, "sites": [["Y", "4i", 0.2129, 0, 0.7261], ["Y", "8j", 0.2388, 0.1528, 0.2622], ["As", "2a", 0, 0, 0], ["Te", "4g", 0, 0.3363, 0], ["Se", "2d", 0, 0.5, 0.5], ["Se", "4h", 0, 0.1792, 0.5]], "relaxed_in": "r²SCAN+rVV10", "starting_structure": "a calculated one from the Alexandria database"}, "values": {"mean_charges_e": {"Y": 1.67, "As": -2.09, "Te": -1.46, "Se": -1.67}, "charges_of_unlike_sites_e": {"Y1": 1.61, "Y2": 1.7}, "mean_basin_volumes_Å3": {"Y": 16.5, "As": 33.7, "Te": 39.3, "Se": 31.9}}, "ground_state": {"method": "r²SCAN+rVV10", "program": "our DFT code", "energy_above_hull_meV_per_atom": 37, "magnetic_order": "none"}, "run_times": {"this_property": ["Our DFT code, r²SCAN+rVV10 single point with Bader charges (12 atoms, 288 k-points): 23 s on 16 vCPUs (AMD EPYC)."]}}